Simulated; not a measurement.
{"formula": "ZnS", "space_group": "P3m1", "property": "lattice thermal conductivity", "of": {"temperature_K": 600}, "method": {"name": "the phonons' Boltzmann equation with three-phonon, four-phonon and isotope scattering, and wave-like tunnelling between branches, on forces from r²SCAN", "program": "The DFT code, phono3py 4.13 and FourPhonon 1.3, with our own scripts for the force constants", "known_error": "In our test of r²SCAN near 300 K on 7 crystals with such strongly damped phonons, it was typically a factor of 1.4 from the measured value, and mostly too low."}, "notes": ["The conductivity is a mean over directions, for the perfect lattice as it is at 0 K, whether or not that survives to this temperature.", "The force constants were fitted to the forces in 50 randomly displaced supercells, with Born charges found by perturbation theory with r²SCAN.", "The strongest bonds set the cubic forces' share, which says little of a loosely held atom.", "The carriers' medians are weighted by the heat that each mode carries, and that of the free path needn't be the product of the other two. These medians follow whichever modes still carry the heat, so more scattering can raise them.", "Branches are counted from the lowest at each wavevector.", "The phonons' mesh has 243 wavevectors, and a listed mode's share of the heat is that of all its equivalent wavevectors together. The modes nearest Γ also stand for the longer waves that the mesh misses, so their shares, and those of the lowest frequencies, depend on the mesh. The four-phonon rates are sampled at random, so the lifetime and share of a mode that is scattered mostly that way can be far off.", "Tunnelling between branches is in the conductivity, and is left out of the shares of the heat and of the medians.", "Wavevectors q are in the reciprocal axes of the conventional cell.", "The remaining notes are on the crystal's structure and ground state.", "The gap in r²SCAN is typically 20 to 30% too narrow, by our tests."], "caution": "Some of these results are doubtful; see the notes after them.", "structure": {"cell": {"a": 3.81, "c": 43.599}, "sites": [["Zn", "1a", 0, 0, 0], ["Zn", "1a", 0, 0, 0.1429], ["Zn", "1a", 0, 0, 0.2859], ["Zn", "1a", 0, 0, 0.5001], ["Zn", "1a", 0, 0, 0.7143], ["Zn", "1b", "1/3", "2/3", 0.2144], ["Zn", "1b", "1/3", "2/3", 0.4286], ["Zn", "1b", "1/3", "2/3", 0.5716], ["Zn", "1b", "1/3", "2/3", 0.7857], ["Zn", "1b", "1/3", "2/3", 0.9287], ["Zn", "1c", "2/3", "1/3", 0.0715], ["Zn", "1c", "2/3", "1/3", 0.3573], ["Zn", "1c", "2/3", "1/3", 0.643], ["Zn", "1c", "2/3", "1/3", 0.8572], ["S", "1a", 0, 0, 0.0894], ["S", "1a", 0, 0, 0.2324], ["S", "1a", 0, 0, 0.4465], ["S", "1a", 0, 0, 0.6608], ["S", "1a", 0, 0, 0.9465], ["S", "1b", "1/3", "2/3", 0.1608], ["S", "1b", "1/3", "2/3", 0.3751], ["S", "1b", "1/3", "2/3", 0.5181], ["S", "1b", "1/3", "2/3", 0.7322], ["S", "1b", "1/3", "2/3", 0.8751], ["S", "1c", "2/3", "1/3", 0.0179], ["S", "1c", "2/3", "1/3", 0.3037], ["S", "1c", "2/3", "1/3", 0.5894], ["S", "1c", "2/3", "1/3", 0.8036]], "relaxed_in": "r²SCAN", "starting_structure": "a calculated one from the Materials Project"}, "values": {"conductivity_W_per_m_K": 10, "conductivity_by_axis_W_per_m_K": null, "isotopically_pure_conductivity_W_per_m_K": 11, "conductivity_in_100_nm_grains_W_per_m_K": 5.6, "frequency_below_which_heat_is_carried_in_100_nm_grains_cm-1": {"50%": 68, "90%": 139}, "percent_of_heat_by_the_lowest_three_branches_in_100_nm_grains": 18, "lattice_thermal_diffusivity_mm2_per_s": 5.0, "isochoric_heat_capacity_MJ_per_m3_K": 2.06, "heat_carriers": {"median_free_path_nm": 110, "median_speed_km_per_s": 2.5, "median_lifetime_ps": 37, "percent_of_heat_capacity_that_carries_half_the_heat": 1.0}, "frequency_below_which_heat_is_carried_cm-1": {"50%": 61, "90%": 117}, "percent_of_heat_by_frequency_cm-1": {"0 to 40": 29, "40 to 60": 20, "60 to 80": 31, "80 to 100": 7, "100 to 120": 4, "120 to 140": 4, "140 to 160": 3, "over 160": 2}, "percent_of_heat_by_branch": {"1": 10, "2": 11, "3": 6, "4": 7, "5": 6, "6": 5, "7 to 84": 55}, "modes_that_carry_the_most_heat": [{"branch": 13, "at": "q = (1/9, 0, 0)", "equivalent_wavevectors": 6, "frequency_cm-1": 62, "speed_km_per_s": 4.6, "lifetime_ps": 30, "percent_of_heat": 3.5}, {"branch": 2, "at": "q = (1/9, 0, 0)", "equivalent_wavevectors": 6, "frequency_cm-1": 31, "speed_km_per_s": 2.5, "lifetime_ps": 85, "percent_of_heat": 2.8}, {"branch": 11, "at": "q = (1/9, 0, 1/3)", "equivalent_wavevectors": 6, "frequency_cm-1": 61, "speed_km_per_s": 3.6, "lifetime_ps": 41, "percent_of_heat": 2.6}, {"branch": 2, "at": "q = (1/9, 0, 1/3)", "equivalent_wavevectors": 6, "frequency_cm-1": 32, "speed_km_per_s": 2.5, "lifetime_ps": 85, "percent_of_heat": 2.6}, {"branch": 2, "at": "q = (0, 1/9, 1/3)", "equivalent_wavevectors": 6, "frequency_cm-1": 32, "speed_km_per_s": 2.5, "lifetime_ps": 85, "percent_of_heat": 2.6}, {"branch": 11, "at": "q = (0, 1/9, 1/3)", "equivalent_wavevectors": 6, "frequency_cm-1": 61, "speed_km_per_s": 3.4, "lifetime_ps": 40, "percent_of_heat": 2.4}, {"branch": 1, "at": "q = (1/9, 0, 1/3)", "equivalent_wavevectors": 6, "frequency_cm-1": 31, "speed_km_per_s": 2.5, "lifetime_ps": 75, "percent_of_heat": 2.3}, {"branch": 8, "at": "q = (0, 0, 1/3)", "equivalent_wavevectors": 2, "frequency_cm-1": 30, "speed_km_per_s": 5.9, "lifetime_ps": 89, "percent_of_heat": 2.2}], "heat_capacity_weighted_anharmonic_linewidth_percent_of_frequency": 4.0, "cubic_forces_at_classical_thermal_displacements_percent_of_harmonic": 29, "four_phonon_percent_of_heat_carrying_phonons_scattering": 31, "tunnelling_percent_of_conductivity": 6}, "ground_state": {"method": "r²SCAN", "program": "dft", "energy_above_hull_meV_per_atom": 0, "magnetic_order": "none"}, "notes_on_the_results": {"notes": ["The values by direction aren't settled, since the mesh of phonons is too coarse for them.", "The conductivity would be 51% higher without four-phonon scattering, and 1% lower in the relaxation-time approximation.", "The grains' walls are taken to scatter every phonon. The conductivity in grains includes 0.58 W/(m K) of tunnelling, which was calculated again with the walls' scattering added to the modes' widths.", "Tunnelling isn't calculated again for the mean values without four-phonon scattering and with one isotope of each element, but is held at 0.57 W/(m K).", "By the fitted force constants, the lowest optical mode at Γ is 20 cm⁻¹, moving the atoms mostly perpendicular to c, with 68% of its kinetic energy on Zn and 32% on S; and the lowest mode of the waves that double the cell, at A, is 10 cm⁻¹, moving the atoms mostly perpendicular to c, with 67% of its kinetic energy on Zn and 33% on S. Under 40 cm⁻¹ the fit can be off by tens of cm⁻¹, and can hide a weak instability. A mode can be low because its atoms are heavy, so these shares needn't show which atom is held most loosely.", "At 600 K its phonons are strongly damped. Heat then also shifts their frequencies, which is left out, and can change the value by a third or more.", "In its harmonic spectrum, by frozen waves, a mode at Γ or on the zone's boundary is too soft, beside the calculation's noise, to be sure of its frequency or that it's real."]}, "run_times": {"this_property": ["Drawing of randomly displaced supercells: 3 s on 4 vCPUs (AMD EPYC).", "r²SCAN single point, 54 runs: from 17 s (84 atoms, 9 k-points) to 85 s (112 atoms, 10 k-points) on 16 vCPUs, summing to 32 min.", "r²SCAN DFPT permittivity and Born charges with their ground state (28 atoms, 49 k-points, further k-points of its own for the field's response): 74 s on 16 vCPUs (AMD EPYC).", "phono3py and FourPhonon, phonon Boltzmann transport with three-phonon scattering and randomly sampled four-phonon processes, after a fit of force constants to given forces (28 atoms, 243 three-phonon q-points): 18 min on 16 vCPUs (AMD EPYC).", "Together these used 14 vCPU-hours."]}}